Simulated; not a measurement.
{"formula": "PtSb2", "space_group": "Pa-3", "property": "the electronic and static permittivities, Born charges and optical vibrations at Γ", "method": {"name": "the dielectric response, starting from the crystal as relaxed in PBE0", "program": "our DFT code", "as_run": ["Our DFT code calculated the response to a field and the vibrations at Γ by perturbation theory in PBE0, for the relaxed crystal. The force constants come from a coarser k-mesh than usual, on which soft polar vibrations come out too soft."], "in_general": "Perturbation theory gives the electronic permittivity and, except in most magnets, the Born charges. Where it can't take the ground state's functional, another stands in. Harmonic vibrations give the ions' part. Against measurements, r²SCAN's electronic permittivity was typically 5% off (HSE06's 2%), at worst 31% high or 66% low, and the top frequency 3%. Across 120 crystals, r²SCAN's static permittivity was typically 4% off below 20, and 21% above. Our DFT code gives the electrons' response and force constants. A repeat uses VASP. Our own scripts take slopes where runs give only forces or Berry phases, impose symmetry and sum rules, find the modes, and apply Gonze and Lee's formulas."}, "caution": "Some of these results are doubtful; see the notes after them.", "structure": {"cell": {"a": 6.461}, "sites": [["Pt", "4a", 0, 0, 0], ["Sb", "8c", 0.3757, 0.3757, 0.3757]], "relaxed_in": "PBE0", "starting_structure": "a measured one from the Crystallography Open Database"}, "values": {"electronic_permittivity": null, "static_permittivity": null, "refractive_index": null, "birefringence": null, "lowest_optical_vibration_at_Γ_in_cm⁻¹": null, "highest_vibration_at_Γ_without_the_longitudinal_shift_in_cm⁻¹": null, "highest_vibration_at_Γ_with_the_longitudinal_shift_in_cm⁻¹": null}, "notes_on_the_results": {"notes": ["Our DFT code calculated the response to a field and the vibrations at Γ by perturbation theory in PBE0, for the relaxed crystal. The force constants come from a coarser k-mesh than usual, on which soft polar vibrations come out too soft.", "This tool's values are printed only as calculated, and are too unsure to count as results. The response to a field didn't converge with the k-points of our usual mesh, and no finer one was run.", "Electronic permittivity ε∞, with the ions held: 22.52. Well below the gap and above the vibrations, the mean gives a refractive index of 4.745.", "Born charges in e, as means over directions: Pt −4.64 (principal values −5.90, −4.01 and −4.01), Sb +2.32 (principal values +2.11, +2.11 and +2.74).", "Static permittivity, with the ions free and the cell held: 28.4. Of the 5.89 that the ions add to the mean, 2.15 comes from the vibration at 197 cm⁻¹ (kinetic energy 58% Sb and 42% Pt), 1.52 from that at 141 cm⁻¹ (87% Pt and 13% Sb) and 0.93 from that at 83 cm⁻¹ (61% Sb and 39% Pt). The polar vibrations' mean frequency, weighted by what each adds and taken over inverse squares, is 134 cm⁻¹.", "Optical vibrations at Γ, without the longitudinal shift, in cm⁻¹: 79, 83* (×3), 95 (×2), 127* (×3), 138, 141* (×3), 148 (×2), 156 (×3), 186* (×3), 188 (×3), 195 (×2), 197, 197* (×3), 209 (×3). Those marked * are infrared-active. The lowest one's kinetic energy is 78% Sb and 22% Pt, and the highest one's 100% Sb. With the field that a long polar wave brings, the highest frequency in any direction is 209 cm⁻¹."], "on_the_method": {"caveats": ["This tool's values are printed only as calculated, and are too unsure to count as results."]}}, "run_times": {"this_calculation": ["Our DFT code, PBE0 DFPT Γ-point phonons with their ground state (12 atoms, 3×3×3 k-mesh): 13 min on 16 vCPUs (Intel Xeon).", "Our DFT code, PBE0 single point (12 atoms, 32 k-points): 31 s on 16 vCPUs (Intel Xeon).", "Our DFT code, PBE0 DFPT permittivity and Born charges with their ground state (12 atoms, 32 k-points): 2.2 min on 32 vCPUs (Intel Xeon).", "Together these used 4.6 vCPU-hours."]}}